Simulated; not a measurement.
{"formula": "La6CmO12", "space_group": "R-3", "property": "effective masses", "method": {"name": "r²SCAN without spin–orbit coupling or phonons, as the bare bands' conductivity masses, averaged over each edge's carriers at 300 K", "program": "The DFT code and BoltzTraP2 26.3.1"}, "notes": ["A carrier's mass is the harmonic mean over directions.", "The distance to the next band is the least at one k-point, among the states within 0.1 eV of the edge.", "A density-of-states mass is that of one band with both spins which would hold as many carriers.", "The moments are held in their order, which a real crystal may have lost at 300 K. Another order, even of nearly the same energy, can halve or double a heavy mass.", "In reality an actinide's 5f bands are much changed by spin–orbit coupling and by correlation, which are left out, so the figures for any edge that is made of them are only a rough guide.", "Coordinates of k are in the reciprocal axes of the conventional cell.", "The remaining notes are on the crystal's structure and ground state.", "Nearly all the compounds of Cm from which the hull is built are copies of like elements' compounds, so a missing competing phase is likelier than usual.", "A partly filled 5f shell has several states in r²SCAN, and a calculation can end in one that is up to 0.1 eV per atom above the lowest, with another gap and another ranking of the magnetic orders.", "The ground state's moments on curium are the spins alone, without the orbital moments that spin–orbit coupling brings. The real moments on curium, and their order, may be quite different, or they may vanish.", "r²SCAN puts the filled 5f levels of curium too high and the empty ones too low, so the real gap may be much wider than r²SCAN's, as it was by 1.5 to 2 eV in our tests of three dioxides.", "r²SCAN can choose the wrong magnetic order, or give one to a crystal that really has none."], "caution": "Some of these results are doubtful; see the notes after them.", "structure": {"cell": {"a": 10.453, "c": 10.002}, "sites": [["La", "18f", 0.0447, 0.2538, 0.6465], ["Cm", "3a", 0, 0, 0], ["O", "18f", 0.0356, 0.2265, 0.4036], ["O", "18f", 0.0438, 0.1911, 0.8933]], "relaxed_in": "r²SCAN", "starting_structure": "a guess, made by putting other elements into another crystal's structure, with its cell estimated from like compounds, by learned potentials and a fit to DFT's volumes"}, "values": {"electron_mass_mₑ": 3.4, "electron_masses_by_direction_mₑ": {"in the ab plane": 3.0, "along c": 4.4}, "electron_density_of_states_mass_mₑ": 4.1, "effective_density_of_conduction_states_at_300_K_per_cm3": 2.1e+20, "conduction_bottom_at": "zone-boundary point k = (0.5, 0.5, 0)", "distance_to_the_next_conduction_band_of_its_spin_eV": 0.0, "distance_to_the_conduction_bottom_of_the_other_spin_eV": 1.65, "hole_mass_mₑ": 7.4, "hole_masses_by_direction_mₑ": {"in the ab plane": 5.7, "along c": 18}, "hole_density_of_states_mass_mₑ": 14, "effective_density_of_valence_states_at_300_K_per_cm3": 1.3e+21, "valence_top_at": "near k = (0.4, 0.24, 0.09)", "distance_to_the_next_valence_band_of_its_spin_eV": 0.0, "distance_to_the_valence_top_of_the_other_spin_eV": 0.03}, "ground_state": {"method": "r²SCAN", "program": "dft", "energy_above_hull_meV_per_atom": 0, "magnetic_order": "ferromagnetic", "kind_of_order_is_decided_in_this_method": false}, "notes_on_the_results": {"notes": ["The gap of these bands, 0.96 eV, is well under HSE06's, 1.79, so their edges may be other states than the real ones, or have other shapes.", "The remaining notes are on the crystal's structure and ground state.", "The magnetic order is undecided, since the lowest states are too close to rank with confidence.", "The gap depends on the order: in r²SCAN and on the same k-points, another state, with opposed spins and no net moment, has a gap that is 0.20 eV wider."], "on_the_method": {"known_error": "We have no test on magnets or on bands as narrow as its electrons' and holes', whose masses depend strongly on the functional, and whose real carriers often hop as small polarons."}}, "run_times": {"this_property": ["r²SCAN single point with band energies, 6 runs (19 atoms, 144 k-points, spin-polarised): from 35 s (bands at 1 k-point) to 2.3 min (bands at 320 k-points) on 16 vCPUs (Intel Xeon), summing to 8.7 min.", "BoltzTraP2, band interpolation and Boltzmann transport (19 atoms, 15 bands, 490 irreducible k-points): 6 s on 4 vCPUs (AMD EPYC).", "Together these used 2.3 vCPU-hours."]}}